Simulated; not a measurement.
{"material": "amorphous Ni₄₀W₃₀B₂₀P₁₀", "nominal_atomic_percent": {"B": 20.0, "Ni": 40.0, "P": 10.0, "W": 30.0}, "how_its_cells_were_made": "The learned potential PET-MAD-S 1.6 cooled 6 melts of about 100 atoms (starting temperature 4000 to 4400 K) at 110 to 120 K/ps, with its pressure corrected to DFT's, to 45% of their starting temperature, and then to 300 K in a few ps. VASP, in r²SCAN at one k-point, without spin, then relaxed each glass's atoms and volume at 0 K. So fast a quench leaves more disorder than a real glass has, and the composition may really crystallise or unmix.", "cell": "Number 3 of 6. One cell's values scatter about the glass's.", "atoms_in_the_cell": {"B": 20, "Ni": 40, "P": 10, "W": 30}, "structure": {"method": "A learned potential's quench, relaxed in r²SCAN by VASP.", "cubic_cell_side_angstrom": 10.5, "positions_angstrom": {"B": [[9.36, 7.68, 10.24], [1.22, 0.51, 4.64], [9.47, 10.18, 1.99], [2.86, 2.65, 2.34], [1.18, 4.05, 9.25], [8.53, 1.49, 5.36], [9.17, 6.63, 6.95], [1.95, 3.43, 6.44], [0.25, 7.4, 3.2], [4.49, 3.09, 8.95], [6.42, 6.91, 1.44], [4.49, 6.2, 8.94], [2.33, 0.73, 8.96], [9.43, 1.39, 1.01], [3.36, 6.22, 3.86], [10.13, 4.92, 1.3], [5.04, 1.47, 4.76], [5.14, 4.7, 6.15], [2.31, 7.73, 7.16], [4.21, 0.92, 6.12]], "Ni": [[5.06, 10.22, 0.33], [2.69, 9.62, 0.53], [5.78, 5.58, 10.45], [6.42, 5.04, 2.33], [0.3, 9.45, 3.48], [8.84, 3.48, 4.82], [6.47, 2.56, 8.31], [6.14, 7.18, 8.45], [3.22, 10.23, 4.51], [1.46, 9.27, 5.93], [6.87, 3.46, 6.16], [4.34, 2.97, 6.79], [8.49, 6.58, 8.77], [0.35, 2.38, 5.47], [8.03, 2.13, 10.25], [8.64, 4.47, 7.43], [0.64, 0.31, 1.08], [6.89, 0.23, 8.98], [7.14, 7.29, 3.86], [1.72, 5.32, 7.5], [4.55, 6.58, 2.23], [9.39, 5.78, 3.17], [2.65, 6.92, 8.95], [0.41, 8.46, 0.99], [2.51, 2.89, 8.35], [5.55, 2.01, 10.44], [3.71, 4.35, 3.02], [3.42, 4.65, 9.59], [5.99, 8.71, 2.14], [3.13, 4.76, 5.44], [5.54, 4.75, 8.09], [4.34, 8.01, 4.45], [5.23, 5.8, 4.47], [2.86, 9.25, 8.45], [0.26, 3.34, 7.61], [5.66, 10.14, 4.02], [4.4, 9.36, 6.56], [5.2, 3.46, 4.5], [9.67, 3.91, 9.87], [2.07, 0.88, 2.73]], "P": [[7.24, 4.8, 4.29], [2.2, 7.18, 0.6], [5.31, 9.19, 8.65], [0.2, 3.79, 3.71], [2.85, 4.22, 1.08], [6.26, 8.51, 5.61], [7.49, 4.37, 9.33], [6.43, 3.01, 1.52], [4.08, 9.78, 2.38], [1.05, 9.79, 9.52]], "W": [[8.26, 5.83, 0.66], [9.84, 10.39, 6.16], [7.03, 1.91, 3.81], [9.2, 10.06, 9.91], [10.49, 5.23, 5.74], [8.16, 9.91, 4.13], [4.71, 1.56, 2.44], [4.51, 7.77, 0.07], [6.6, 0.6, 6.33], [2.92, 2.27, 4.65], [2.43, 8.08, 2.78], [8.64, 3.4, 2.09], [4.43, 0.93, 8.38], [0.22, 7.95, 7.97], [9.9, 1.39, 3.36], [8.08, 8.85, 7.44], [7.11, 6.26, 6.29], [7.35, 0.38, 1.55], [1.73, 7.03, 5.14], [9.54, 7.71, 5.07], [1.49, 5.54, 2.54], [2.08, 1.02, 6.76], [8.74, 1.66, 7.7], [4.22, 6.72, 6.74], [8.68, 8.09, 2.03], [0.43, 6.06, 10.02], [3.05, 1.92, 0.17], [0.42, 1.7, 9.47], [0.76, 2.92, 1.36], [7.13, 8.48, 10.33]]}}, "density": {"method": "The volume that VASP's r²SCAN gave after the learned potential's quench.", "known_error": "Against 31 measured amorphous metals it was 3% high on average, and its root-mean-square error in a change was 9%.", "g_per_cm3": 12.0}, "resistivity": {"method": "Calculated by the Kubo–Greenwood formula, in r²SCAN without spin, by our plane-wave PAW DFT code, at 500 eV on a shifted 3×3×3 mesh. The formula's delta function is broadened to a half-width of 0.1 eV at 1/e of its height. The conductivity is averaged over the axes. The structure is VASP's relaxed one, with no thermal motion, so the temperature enters only by the Fermi function. Spin–orbit coupling, localisation beyond the cell, and a real sample's impurities, voids and surfaces are left out.", "known_error": "It narrowly missed our bar on 93 measured amorphous metals with under 40% of Mn, Fe and Co. It was about 10% low on average, and the root-mean-square error of the logarithm was 26% (32% among films), against 53% for one constant. By a split made afterwards, the 71 that are based on transition metals give 21% against 28%, with 83% of clearly different pairs in the right order, where our bar is 85%. All ten that measure over 300 µΩ cm came out at 0.4 to 0.7 of that. Only one of the 93 held nitrogen, and none was a boride or phosphide of an early transition metal.", "at_300_k_microohm_cm": 176.0, "at_other_broadenings_microohm_cm": {"0.05 eV": 182.0, "0.2 eV": 165.0, "0.4 eV": 162.0}, "notes_on_the_results": {"cautions": ["Among the checked alloys that were calculated at 100 to 200 µΩ cm, one constant did as well as this method (22%), so a small difference from another such alloy may not be real."]}}, "density_of_states": {"method": "Our sums over the same levels, in r²SCAN without spin, by our plane-wave PAW DFT code, each broadened by exp(−x²/s²) with s = 0.15 eV, and counting both spins.", "known_error": "It wasn't checked against measurements. A measured Sommerfeld coefficient is larger than the bare one, by the electrons' coupling to vibrations and spins.", "at_the_fermi_level_per_ev_and_atom": 0.56}, "run_times": ["r²SCAN ground state and Kubo–Greenwood sums in our DFT code (100 atoms): 185 s on 16 vCPUs (AMD EPYC)."]}